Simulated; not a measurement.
{"material": "amorphous Si₃₂Al₃₁B₃₁Zr₆ oxide", "family": "silicate glasses and oxynitrides", "design": {"base": "Si", "second": "Al", "second_percent": 31, "third": "B", "third_percent": 31, "fourth": "Zr", "fourth_percent": 6, "nitrogen": 0}, "nominal_atomic_percent": {"Al": 11.52, "B": 11.52, "O": 62.83, "Si": 11.9, "Zr": 2.23}, "method": "One cell of this glass, which learned potentials quenched from the melt and DFT then relaxed. One cell's values scatter about the glass's. Springs kept the hot anions from pairing. So fast a quench leaves more disorder than a real glass has, and the composition may really crystallise or unmix. VASP then calculated the cells in r²SCAN+rVV10 at one k-point, without spin. A cell counts as relaxed if no force is over 0.15 eV/Å. A learned potential proposes how the ions follow a strain or a field, and directions in which it slides are pinned. That can leave one cell's modulus a fifth too high. The moduli are Voigt's averages, an upper bound. Neighbours are counted within 1.32 times the cation's usual distance to its three nearest anions, and their means are over the cations. The mean bond length averages each kind of bond's median. The formation energy is from the elements' crystals and molecules, whose runs had their own cutoff and k-meshes, with no correction. The electrons' responses are plain r²SCAN's. The spectrum is of independent electrons on a finer mesh, with the empty bands raised by HSE06's shift. Tauc's line is fitted where α is 30,000 to 100,000 per cm, and no gap is given where it ends well below the cells' lowest transitions. The index is at 633 nm, from ε∞ in a finite field, with that spectrum's dispersion.", "check_against_measurements": {"summary": "Against measurements on dense films and bulk glasses of oxides and oxynitrides, this method's mean error, and its root-mean-square error in a change, were: density 1% low and 5% (45 cases); Young's modulus 18% low and 21% (29 cases); index 1% high and 3% (34 cases); dielectric constant κ 3% low and 37% (76 cases); Tauc gap 13% low and 23% (31 cases, and 1 with no value). Over amorphous materials of all sorts, they were 1% high and 2% for 50 bond lengths, and 1% high and 13% for 53 coordination numbers. No formation energy or thermal conductivity was compared.", "properties": {"density": {"bar": "met", "least_change_taken_as_resolved": "12%"}, "Young's modulus": {"bar": "missed, with an error in a change of 21% (23% among films), against a bar of 11% and 64% for predicting no change", "least_change_taken_as_resolved": "26%"}, "refractive index": {"bar": "missed, with an error in a change of 4.1% among films, against a bar of 3.5% and 19% for predicting no change", "least_change_taken_as_resolved": "7%"}, "dielectric constant κ": {"bar": "missed, with an error in a change of 37% (45% among films), against a bar of 15% and 90% for predicting no change", "least_change_taken_as_resolved": "57%"}, "Tauc gap": {"bar": "missed, with an error in a change of 23%, against a bar of 9% and 39% for predicting no change", "least_change_taken_as_resolved": "26%"}, "mean bond length": {"bar": "missed, with an error in a change of 2.7% among films, against a bar of 2% and 22% for predicting no change", "least_change_taken_as_resolved": "4%"}, "mean coordination number": {"bar": "missed, with an error in a change of 13% (15% among films), against a bar of 10% and 69% for predicting no change", "least_change_taken_as_resolved": "17%"}}}, "atoms_in_the_cell": {"Al": 11, "B": 11, "O": 61, "Si": 12, "Zr": 2}, "density_g_per_cm3": 2.695, "youngs_modulus_gpa": 80.704, "mean_coordination": 3.917, "mean_bond_length_angstrom": 1.656, "formation_energy_ev_per_atom": -2.902, "static_dielectric_constant": 6.075, "refractive_index": 1.597, "tauc_gap_ev": 6.352, "bulk_modulus_gpa": 54.838, "shear_modulus_gpa": 32.16, "electronic_dielectric_constant": 2.515, "hse06_gap_between_levels_at_gamma_ev": 6.262, "failures": [], "structure_from_the_learned_potential": {"cubic_cell_side_angstrom": 10.589, "positions_angstrom": {"Al": [[10.434, 8.777, 7.074], [3.785, 1.629, 8.661], [8.634, 0.285, 1.142], [2.781, 6.049, 8.94], [7.75, 2.253, 3.447], [7.691, 7.532, 5.945], [9.368, 5.484, 9.803], [0.825, 0.78, 10.164], [7.611, 9.352, 3.064], [4.352, 9.696, 2.699], [9.644, 7.516, 1.415]], "B": [[2.27, 1.734, 6.406], [5.864, 7.873, 1.473], [2.002, 8.968, 9.099], [4.977, 3.616, 7.119], [0.729, 4.696, 1.384], [4.968, 6.056, 2.755], [9.154, 5.999, 6.855], [0.577, 0.842, 2.316], [5.828, 2.442, 5.141], [9.83, 3.119, 5.454], [4.953, 2.436, 0.418]], "O": [[4.366, 6.487, 8.309], [7.69, 8.288, 4.394], [10.446, 0.721, 1.142], [5.802, 4.72, 7.01], [4.838, 2.869, 5.956], [7.725, 0.899, 7.804], [5.955, 3.239, 0.764], [6.236, 2.972, 3.989], [1.284, 8.696, 7.988], [4.047, 8.831, 6.867], [5.664, 7.089, 5.869], [3.218, 9.755, 9.113], [2.122, 3.086, 6.546], [1.24, 5.133, 2.582], [2.721, 1.017, 7.416], [9.377, 5.413, 8.03], [1.083, 3.383, 1.031], [2.799, 4.709, 10.087], [3.846, 5.393, 3.095], [8.079, 4.44, 10.283], [9.521, 7.339, 6.56], [4.386, 3.238, 8.244], [10.504, 4.232, 5.903], [2.143, 5.232, 5.05], [2.163, 1.967, 9.798], [6.006, 9.133, 2.108], [1.902, 1.052, 2.124], [4.79, 1.46, 10.152], [6.714, 7.477, 0.545], [8.2, 5.727, 5.786], [8.164, 1.827, 0.404], [8.182, 10.13, 10.122], [0.745, 7.904, 1.615], [3.119, 9.125, 1.611], [2.749, 3.109, 3.559], [10.194, 0.935, 8.956], [8.811, 9.106, 1.802], [10.523, 9.826, 5.702], [7.065, 7.015, 7.799], [3.654, 2.804, 1.166], [9.0, 9.282, 8.028], [0.004, 5.396, 0.517], [6.487, 9.451, 6.312], [6.544, 1.302, 5.536], [2.334, 7.604, 9.941], [5.742, 8.974, 9.06], [9.15, 7.203, 10.261], [6.188, 5.764, 3.256], [4.542, 9.051, 4.3], [5.114, 0.469, 7.753], [8.053, 3.577, 2.244], [4.816, 7.095, 1.876], [4.346, 0.87, 2.865], [7.821, 0.585, 2.837], [8.832, 3.274, 4.522], [1.72, 5.494, 7.635], [1.272, 9.638, 10.272], [10.549, 0.72, 3.505], [10.102, 1.84, 5.846], [1.893, 1.073, 5.233], [9.032, 6.369, 2.608]], "Si": [[2.395, 3.32, 0.103], [4.519, 9.536, 8.24], [6.508, 0.417, 6.879], [1.485, 4.537, 6.373], [8.828, 0.161, 8.738], [0.345, 0.643, 5.108], [5.114, 8.639, 5.688], [7.608, 3.286, 0.669], [5.63, 6.268, 7.376], [3.19, 1.917, 2.589], [1.935, 8.48, 0.769], [2.483, 4.728, 3.565]], "Zr": [[8.003, 5.224, 3.684], [7.532, 8.208, 9.488]]}}, "structure_relaxed_by_dft": {"cubic_cell_side_angstrom": 10.56, "positions_angstrom": {"Al": [[10.411, 8.741, 7.037], [3.763, 1.607, 8.653], [8.609, 0.291, 1.125], [2.781, 6.034, 8.937], [7.726, 2.246, 3.438], [7.681, 7.512, 5.924], [9.358, 5.475, 9.767], [0.823, 0.785, 10.129], [7.599, 9.333, 3.049], [4.349, 9.676, 2.693], [9.629, 7.504, 1.414]], "B": [[2.259, 1.73, 6.393], [5.856, 7.845, 1.457], [1.996, 8.944, 9.073], [4.954, 3.594, 7.108], [0.713, 4.679, 1.395], [4.94, 6.038, 2.733], [9.137, 5.961, 6.822], [0.572, 0.848, 2.307], [5.788, 2.44, 5.107], [9.799, 3.114, 5.452], [4.942, 2.42, 0.429]], "O": [[4.36, 6.46, 8.289], [7.666, 8.283, 4.384], [10.414, 0.733, 1.13], [5.805, 4.686, 7.007], [4.801, 2.869, 5.929], [7.694, 0.905, 7.775], [5.937, 3.236, 0.765], [6.203, 2.971, 3.956], [1.276, 8.662, 7.967], [4.027, 8.791, 6.858], [5.643, 7.05, 5.842], [3.212, 9.734, 9.097], [2.108, 3.083, 6.529], [1.205, 5.116, 2.601], [2.687, 1.007, 7.412], [9.357, 5.386, 8.003], [1.077, 3.364, 1.048], [2.8, 4.703, 10.087], [3.817, 5.376, 3.07], [8.052, 4.453, 10.25], [9.509, 7.303, 6.525], [4.363, 3.214, 8.233], [10.467, 4.238, 5.892], [2.142, 5.241, 5.058], [2.16, 1.96, 9.782], [5.997, 9.107, 2.105], [1.901, 1.043, 2.124], [4.777, 1.442, 10.134], [6.724, 7.453, 0.543], [8.175, 5.703, 5.753], [8.138, 1.826, 0.374], [8.176, 10.1, 10.081], [0.757, 7.875, 1.624], [3.128, 9.114, 1.6], [2.724, 3.105, 3.568], [10.177, 0.946, 8.909], [8.799, 9.089, 1.789], [10.501, 9.794, 5.674], [7.054, 6.996, 7.759], [3.643, 2.791, 1.182], [8.976, 9.264, 7.976], [0.013, 5.371, 0.501], [6.453, 9.416, 6.298], [6.512, 1.302, 5.508], [2.338, 7.581, 9.921], [5.737, 8.949, 9.05], [9.157, 7.198, 10.226], [6.161, 5.762, 3.247], [4.511, 9.01, 4.284], [5.088, 0.466, 7.731], [8.04, 3.564, 2.23], [4.797, 7.068, 1.841], [4.347, 0.874, 2.881], [7.796, 0.59, 2.816], [8.801, 3.253, 4.517], [1.711, 5.483, 7.643], [1.265, 9.615, 10.252], [10.505, 0.74, 3.495], [10.086, 1.839, 5.851], [1.899, 1.073, 5.205], [9.01, 6.355, 2.594]], "Si": [[2.391, 3.311, 0.122], [4.511, 9.501, 8.225], [6.479, 0.417, 6.851], [1.478, 4.537, 6.372], [8.81, 0.173, 8.695], [0.346, 0.644, 5.09], [5.085, 8.597, 5.67], [7.587, 3.288, 0.655], [5.621, 6.238, 7.351], [3.18, 1.912, 2.606], [1.94, 8.461, 0.772], [2.462, 4.724, 3.572]], "Zr": [[7.973, 5.204, 3.662], [7.535, 8.181, 9.45]]}}, "run_times": ["melt and quench on the learned potential PET-MAD-S 1.6 (with VASP's single points, to correct its pressure), 6 runs (97 to 102 atoms): 6,254 to 8,025 s each on 4 vCPUs (AMD EPYC).", "r²SCAN+rVV10 relaxation in VASP, 6 runs (97 to 102 atoms): 274 to 536 s each on 16 vCPUs (AMD EPYC, Intel Xeon).", "r²SCAN response to a field in VASP, 4 runs (97 to 102 atoms): 743 to 1,811 s each on 16 vCPUs (AMD EPYC, Intel Xeon).", "r²SCAN+rVV10 force constants in VASP, 4 runs (97 to 102 atoms): 414 to 697 s each on 16 vCPUs (AMD EPYC).", "r²SCAN+rVV10 elastic constants in VASP, 6 runs (97 to 102 atoms): 563 to 1,054 s each on 16 vCPUs (AMD EPYC, Intel Xeon).", "HSE06 levels in VASP, 4 runs (97 to 102 atoms): 105 to 216 s each on 16 vCPUs (AMD EPYC, Intel Xeon).", "r²SCAN optical spectrum in VASP, 4 runs (97 to 102 atoms): 420 to 708 s each on 16 vCPUs (AMD EPYC, Intel Xeon)."]}